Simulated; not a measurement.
{"material": "amorphous Ga₀.₆Y₀.₄O₁.₂₉N₀.₁₄ on 4H-SiC", "family": "amorphous insulators on GaN and silicon carbide", "design": {"channel": "4H-SiC", "host": "Ga", "guest": "Y", "share": 0.4, "nitrogen": 0.1}, "what": "one periodic stack of amorphous Ga₀.₆Y₀.₄O₁.₂₉N₀.₁₄ and 4H-SiC(0001), with two interfaces", "formula": "Ga27Y18C120H24N7O69Si120", "method": "Quenched from the melt with the learned potential PET-MAD, and partly relaxed in r²SCAN with the channel's inner planes held. The barriers use this stack's line-up, HSE06 edges for the channel, and dielectric-dependent PBE0 edges for the vibrating glass. The channel is two mirrored halves, whose backs are capped with hydrogen and face each other across a gap.", "check_against_measurements": {"summary": "Barriers for holes were compared with 18 photoemission values from three groups, mostly of simple oxides on GaN. A change of insulator within one group's values was 0.63 eV off, against 1.03 eV for predicting no change, but among the metal oxides alone it was hardly better than predicting no change. Barriers for electrons failed the same check (1.6 eV off, no better than no change), and oxynitrides, the interface's own dipole and the other properties are unchecked.", "properties": {"barrier for holes": {"bar": "missed, with an error in a change of 0.63 eV, where 0.5 was allowed and predicting no change gives 1.03", "least_change_taken_as_resolved": "0.65 eV"}}, "failed": {"barrier for electrons": "an error in a change of 1.63 eV, against a bar of 0.50 and 1.60 for predicting no change"}}, "known_limit": "Against 12 measured cases on GaN and SiC, ten of this method's conduction edges were within about 0.8 eV, as often high as low. MgO's was about 3 eV too low, and that of an oxide of Al and Ti 1.5 eV too high. So a change in the barrier for electrons between insulators was no better than predicting none.", "caveats": ["By our own rule, a cell is partly crystallised if its cations' strongest Bragg peak is over half a perfect crystal's. Glassy ones have 0.15 to 0.4 of it, and some lie between.", "The hybrid's gaps of these glasses can miss those of real films by about 2 eV either way. Silica's is 9.9 eV against a measured 8.9 (Afanas'ev and Stesmans, 2000), and MgO's barriers on GaN are 2.3 eV for holes and 0.1 for electrons, against a measured 1.2 and 2.8 (Supardan and colleagues, 2019)."], "quench_ps": 13.8, "partly_crystallised": false, "strongest_bragg_peak_of_the_cations": 0.316, "barriers_ev": {"electrons": -0.28, "holes": 1.955}, "r2scan_gap_at_one_k_point_ev": 1.92, "largest_force_left_ev_angstrom": 0.225, "structure_from_learned_potential": {"lattice_angstrom": [[9.228, 5.328, 0.0], [-9.228, 5.328, 0.0], [0.0, 0.0, 46.279]], "sites_fractional": [["Si", 0.9966, 0.502, 0.5934], ["Si", 0.1652, 0.8356, 0.5929], ["Si", 0.9994, 0.0029, 0.5936], ["Si", 0.1668, 0.3352, 0.592], ["Si", 0.3325, 0.6663, 0.5912], ["Si", 0.3294, 0.1675, 0.5915], ["Si", 0.4975, 0.5, 0.5906], ["Si", 0.6665, 0.8392, 0.5922], ["Si", 0.4994, 0.0036, 0.5906], ["Si", 0.659, 0.3309, 0.5925], ["Si", 0.8277, 0.6707, 0.5927], ["Si", 0.8343, 0.1698, 0.5915], ["C", 0.1647, 0.6674, 0.5794], ["C", 0.3317, 0.0011, 0.5783], ["C", 0.164, 0.168, 0.5785], ["C", 0.3314, 0.5005, 0.5777], ["C", 0.4991, 0.8355, 0.5785], ["C", 0.4974, 0.3329, 0.578], ["C", 0.6645, 0.6713, 0.5787], ["C", 0.8329, 0.0022, 0.5786], ["C", 0.6667, 0.1697, 0.5783], ["C", 0.8281, 0.5012, 0.5799], ["C", 0.9974, 0.834, 0.5795], ["C", 0.0002, 0.337, 0.5792], ["Si", 0.166, 0.6666, 0.5381], ["Si", 0.3328, 0.9999, 0.5376], ["Si", 0.1659, 0.1668, 0.5378], ["Si", 0.3326, 0.4997, 0.5373], ["Si", 0.5001, 0.8336, 0.5376], ["Si", 0.4996, 0.333, 0.5375], ["Si", 0.6668, 0.6681, 0.5377], ["Si", 0.8334, 0.0001, 0.5379], ["Si", 0.6667, 0.1675, 0.5375], ["Si", 0.8323, 0.5003, 0.5383], ["Si", 0.9995, 0.8333, 0.5383], ["Si", 0.0003, 0.3342, 0.538], ["C", 0.1667, 0.5, 0.5243], ["C", 0.3333, 0.8333, 0.5243], ["C", 0.1667, 1.0, 0.5243], ["C", 0.3333, 0.3333, 0.5243], ["C", 0.5, 0.6667, 0.5243], ["C", 0.5, 0.1667, 0.5243], ["C", 0.6667, 0.5, 0.5243], ["C", 0.8333, 0.8333, 0.5243], ["C", 0.6667, 1.0, 0.5243], ["C", 0.8333, 0.3333, 0.5243], ["C", 0.0, 0.6667, 0.5243], ["C", 0.0, 0.1667, 0.5243], ["Si", 0.1667, 0.5, 0.4833], ["Si", 0.3333, 0.8333, 0.4833], ["Si", 0.1667, 1.0, 0.4833], ["Si", 0.3333, 0.3333, 0.4833], ["Si", 0.5, 0.6667, 0.4833], ["Si", 0.5, 0.1667, 0.4833], ["Si", 0.6667, 0.5, 0.4833], ["Si", 0.8333, 0.8333, 0.4833], ["Si", 0.6667, 1.0, 0.4833], ["Si", 0.8333, 0.3333, 0.4833], ["Si", 0.0, 0.6667, 0.4833], ["Si", 0.0, 0.1667, 0.4833], ["C", 0.1667, 0.6667, 0.4697], ["C", 0.3333, 0.0, 0.4697], ["C", 0.1667, 0.1667, 0.4697], ["C", 0.3333, 0.5, 0.4697], ["C", 0.5, 0.8333, 0.4697], ["C", 0.5, 0.3333, 0.4697], ["C", 0.6667, 0.6667, 0.4697], ["C", 0.8333, 0.0, 0.4697], ["C", 0.6667, 0.1667, 0.4697], ["C", 0.8333, 0.5, 0.4697], ["C", 0.0, 0.8333, 0.4697], ["C", 0.0, 0.3333, 0.4697], ["Si", 0.1667, 0.6667, 0.4289], ["Si", 0.3333, 0.0, 0.4289], ["Si", 0.1667, 0.1667, 0.4289], ["Si", 0.3333, 0.5, 0.4289], ["Si", 0.5, 0.8333, 0.4289], ["Si", 0.5, 0.3333, 0.4289], ["Si", 0.6667, 0.6667, 0.4289], ["Si", 0.8333, 0.0, 0.4289], ["Si", 0.6667, 0.1667, 0.4289], ["Si", 0.8333, 0.5, 0.4289], ["Si", 0.0, 0.8333, 0.4289], ["Si", 0.0, 0.3333, 0.4289], ["C", 1.0, 0.5, 0.4154], ["C", 0.1667, 0.8333, 0.4154], ["C", 0.0, 0.0, 0.4154], ["C", 0.1667, 0.3333, 0.4154], ["C", 0.3333, 0.6667, 0.4154], ["C", 0.3333, 0.1667, 0.4154], ["C", 0.5, 0.5, 0.4154], ["C", 0.6667, 0.8333, 0.4154], ["C", 0.5, 1.0, 0.4154], ["C", 0.6667, 0.3333, 0.4154], ["C", 0.8333, 0.6667, 0.4154], ["C", 0.8333, 0.1667, 0.4154], ["Si", 1.0, 0.5, 0.3745], ["Si", 0.1667, 0.8333, 0.3745], ["Si", 0.0, 0.0, 0.3745], ["Si", 0.1667, 0.3333, 0.3745], ["Si", 0.3333, 0.6667, 0.3745], ["Si", 0.3333, 0.1667, 0.3745], ["Si", 0.5, 0.5, 0.3745], ["Si", 0.6667, 0.8333, 0.3745], ["Si", 0.5, 1.0, 0.3745], ["Si", 0.6667, 0.3333, 0.3745], ["Si", 0.8333, 0.6667, 0.3745], ["Si", 0.8333, 0.1667, 0.3745], ["C", 0.1667, 0.6667, 0.3609], ["C", 0.3333, 0.0, 0.3609], ["C", 0.1667, 0.1667, 0.3609], ["C", 0.3333, 0.5, 0.3609], ["C", 0.5, 0.8333, 0.3609], ["C", 0.5, 0.3333, 0.3609], ["C", 0.6667, 0.6667, 0.3609], ["C", 0.8333, 0.0, 0.3609], ["C", 0.6667, 0.1667, 0.3609], ["C", 0.8333, 0.5, 0.3609], ["C", 0.0, 0.8333, 0.3609], ["C", 0.0, 0.3333, 0.3609], ["H", 0.1667, 0.6667, 0.3378], ["H", 0.3333, 0.0, 0.3378], ["H", 0.1667, 0.1667, 0.3378], ["H", 0.3333, 0.5, 0.3378], ["H", 0.5, 0.8333, 0.3378], ["H", 0.5, 0.3333, 0.3378], ["H", 0.6667, 0.6667, 0.3378], ["H", 0.8333, 0.0, 0.3378], ["H", 0.6667, 0.1667, 0.3378], ["H", 0.8333, 0.5, 0.3378], ["H", 0.0, 0.8333, 0.3378], ["H", 0.0, 0.3333, 0.3378], ["Si", 0.9988, 0.5017, 0.9988], ["Si", 0.1677, 0.8392, 0.9992], ["Si", 0.0006, 0.9997, 0.0003], ["Si", 0.1649, 0.3341, 0.0001], ["Si", 0.3359, 0.6767, 0.9995], ["Si", 0.3358, 0.1732, 0.9984], ["Si", 0.5014, 0.5102, 0.9985], ["Si", 0.6702, 0.8404, 0.0], ["Si", 0.4982, 0.0027, 0.0001], ["Si", 0.6646, 0.3365, 0.0], ["Si", 0.834, 0.6661, 0.0002], ["Si", 0.8327, 0.1693, 0.0009], ["C", 0.1656, 0.6696, 0.0128], ["C", 0.3342, 0.0056, 0.0132], ["C", 0.1676, 0.169, 0.0131], ["C", 0.3316, 0.5046, 0.0122], ["C", 0.5027, 0.8386, 0.0137], ["C", 0.4998, 0.3402, 0.0131], ["C", 0.6688, 0.6725, 0.0133], ["C", 0.8352, 0.004, 0.014], ["C", 0.6656, 0.1693, 0.0131], ["C", 0.8336, 0.5002, 0.0135], ["C", 0.9998, 0.8338, 0.0133], ["C", 0.9998, 0.3362, 0.0135], ["Si", 0.1662, 0.667, 0.0539], ["Si", 0.3334, 0.0012, 0.0541], ["Si", 0.1672, 0.1671, 0.0541], ["Si", 0.333, 0.5007, 0.0538], ["Si", 0.5004, 0.8341, 0.0544], ["Si", 0.4998, 0.3346, 0.054], ["Si", 0.6669, 0.6675, 0.0542], ["Si", 0.8336, 0.0004, 0.0546], ["Si", 0.6662, 0.167, 0.0543], ["Si", 0.8335, 0.5, 0.0543], ["Si", 0.0, 0.8333, 0.0542], ["Si", 0.0001, 0.334, 0.0544], ["C", 0.1667, 0.5, 0.0679], ["C", 0.3333, 0.8333, 0.0679], ["C", 0.1667, 1.0, 0.0679], ["C", 0.3333, 0.3333, 0.0679], ["C", 0.5, 0.6667, 0.0679], ["C", 0.5, 0.1667, 0.0679], ["C", 0.6667, 0.5, 0.0679], ["C", 0.8333, 0.8333, 0.0679], ["C", 0.6667, 1.0, 0.0679], ["C", 0.8333, 0.3333, 0.0679], ["C", 0.0, 0.6667, 0.0679], ["C", 0.0, 0.1667, 0.0679], ["Si", 0.1667, 0.5, 0.1088], ["Si", 0.3333, 0.8333, 0.1088], ["Si", 0.1667, 1.0, 0.1088], ["Si", 0.3333, 0.3333, 0.1088], ["Si", 0.5, 0.6667, 0.1088], ["Si", 0.5, 0.1667, 0.1088], ["Si", 0.6667, 0.5, 0.1088], ["Si", 0.8333, 0.8333, 0.1088], ["Si", 0.6667, 1.0, 0.1088], ["Si", 0.8333, 0.3333, 0.1088], ["Si", 0.0, 0.6667, 0.1088], ["Si", 0.0, 0.1667, 0.1088], ["C", 0.1667, 0.6667, 0.1224], ["C", 0.3333, 0.0, 0.1224], ["C", 0.1667, 0.1667, 0.1224], ["C", 0.3333, 0.5, 0.1224], ["C", 0.5, 0.8333, 0.1224], ["C", 0.5, 0.3333, 0.1224], ["C", 0.6667, 0.6667, 0.1224], ["C", 0.8333, 0.0, 0.1224], ["C", 0.6667, 0.1667, 0.1224], ["C", 0.8333, 0.5, 0.1224], ["C", 0.0, 0.8333, 0.1224], ["C", 0.0, 0.3333, 0.1224], ["Si", 0.1667, 0.6667, 0.1632], ["Si", 0.3333, 0.0, 0.1632], ["Si", 0.1667, 0.1667, 0.1632], ["Si", 0.3333, 0.5, 0.1632], ["Si", 0.5, 0.8333, 0.1632], ["Si", 0.5, 0.3333, 0.1632], ["Si", 0.6667, 0.6667, 0.1632], ["Si", 0.8333, 0.0, 0.1632], ["Si", 0.6667, 0.1667, 0.1632], ["Si", 0.8333, 0.5, 0.1632], ["Si", 0.0, 0.8333, 0.1632], ["Si", 0.0, 0.3333, 0.1632], ["C", 1.0, 0.5, 0.1767], ["C", 0.1667, 0.8333, 0.1767], ["C", 0.0, 0.0, 0.1767], ["C", 0.1667, 0.3333, 0.1767], ["C", 0.3333, 0.6667, 0.1767], ["C", 0.3333, 0.1667, 0.1767], ["C", 0.5, 0.5, 0.1767], ["C", 0.6667, 0.8333, 0.1767], ["C", 0.5, 1.0, 0.1767], ["C", 0.6667, 0.3333, 0.1767], ["C", 0.8333, 0.6667, 0.1767], ["C", 0.8333, 0.1667, 0.1767], ["Si", 1.0, 0.5, 0.2176], ["Si", 0.1667, 0.8333, 0.2176], ["Si", 0.0, 0.0, 0.2176], ["Si", 0.1667, 0.3333, 0.2176], ["Si", 0.3333, 0.6667, 0.2176], ["Si", 0.3333, 0.1667, 0.2176], ["Si", 0.5, 0.5, 0.2176], ["Si", 0.6667, 0.8333, 0.2176], ["Si", 0.5, 1.0, 0.2176], ["Si", 0.6667, 0.3333, 0.2176], ["Si", 0.8333, 0.6667, 0.2176], ["Si", 0.8333, 0.1667, 0.2176], ["C", 0.1667, 0.6667, 0.2313], ["C", 0.3333, 0.0, 0.2313], ["C", 0.1667, 0.1667, 0.2313], ["C", 0.3333, 0.5, 0.2313], ["C", 0.5, 0.8333, 0.2313], ["C", 0.5, 0.3333, 0.2313], ["C", 0.6667, 0.6667, 0.2313], ["C", 0.8333, 0.0, 0.2313], ["C", 0.6667, 0.1667, 0.2313], ["C", 0.8333, 0.5, 0.2313], ["C", 0.0, 0.8333, 0.2313], ["C", 0.0, 0.3333, 0.2313], ["H", 0.1667, 0.6667, 0.2544], ["H", 0.3333, 0.0, 0.2544], ["H", 0.1667, 0.1667, 0.2544], ["H", 0.3333, 0.5, 0.2544], ["H", 0.5, 0.8333, 0.2544], ["H", 0.5, 0.3333, 0.2544], ["H", 0.6667, 0.6667, 0.2544], ["H", 0.8333, 0.0, 0.2544], ["H", 0.6667, 0.1667, 0.2544], ["H", 0.8333, 0.5, 0.2544], ["H", 0.0, 0.8333, 0.2544], ["H", 0.0, 0.3333, 0.2544], ["O", 0.2075, 0.7177, 0.916], ["O", 0.4777, 0.9129, 0.8002], ["O", 0.1566, 0.7216, 0.6834], ["Y", 0.2294, 0.8331, 0.7255], ["Ga", 0.3217, 0.8654, 0.9421], ["Y", 0.2358, 0.198, 0.8438], ["O", 0.7437, 0.6712, 0.7354], ["O", 0.6815, 0.301, 0.7246], ["Ga", 0.3864, 0.5737, 0.7066], ["O", 0.9789, 0.5013, 0.6288], ["N", 0.6427, 0.0501, 0.8569], ["O", 0.7942, 0.7283, 0.9124], ["Ga", 0.4455, 0.1839, 0.6549], ["Ga", 0.2864, 0.2352, 0.7094], ["N", 0.103, 0.3207, 0.8433], ["O", 0.3414, 0.6991, 0.9643], ["O", 0.5114, 0.0112, 0.6264], ["Ga", 0.4226, 0.0205, 0.7773], ["Y", 0.8033, 0.3293, 0.7653], ["O", 0.3473, 0.1887, 0.9629], ["O", 0.061, 0.693, 0.8408], ["O", 0.6478, 0.8494, 0.9004], ["O", 0.7177, 0.228, 0.9075], ["N", 0.5075, 0.5254, 0.9611], ["Ga", 0.6954, 0.7356, 0.6567], ["O", 0.2264, 0.4747, 0.6778], ["O", 0.9744, 0.9754, 0.8649], ["Ga", 0.9945, 0.1513, 0.9495], ["Ga", 0.3714, 0.527, 0.648], ["Ga", 0.7897, 0.0088, 0.7657], ["O", 0.4973, 0.5003, 0.6253], ["O", 0.0022, 0.0048, 0.6282], ["O", 0.6853, 0.8267, 0.7811], ["Y", 0.6592, 0.0227, 0.9317], ["O", 0.1482, 0.3243, 0.9637], ["O", 0.8348, 0.163, 0.9651], ["Ga", 0.8164, 0.497, 0.6435], ["Ga", 0.0852, 0.2781, 0.6622], ["Ga", 0.9674, 0.1799, 0.715], ["O", 0.8365, 0.1703, 0.6269], ["O", 0.657, 0.3358, 0.9645], ["O", 0.9996, 0.0003, 0.965], ["Ga", 0.2581, 0.4868, 0.8625], ["Y", 0.0246, 0.6774, 0.793], ["Ga", 0.7317, 0.6624, 0.7759], ["O", 0.8419, 0.3515, 0.839], ["O", 0.5899, 0.1918, 0.7917], ["O", 0.3242, 0.1667, 0.6264], ["O", 0.8264, 0.6525, 0.9648], ["Y", 0.0238, 0.5017, 0.6971], ["N", 0.5243, 0.6213, 0.677], ["O", 0.9433, 0.0071, 0.7448], ["O", 0.2955, 0.6486, 0.7273], ["Y", 0.8714, 0.9337, 0.8224], ["Y", 0.5914, 0.3707, 0.8209], ["O", 0.5509, 0.5379, 0.7924], ["O", 0.7713, 0.0991, 0.7325], ["Ga", 0.1081, 0.0137, 0.7692], ["O", 0.0703, 0.888, 0.7149], ["O", 0.293, 0.5404, 0.7829], ["O", 0.5949, 0.4264, 0.9129], ["O", 0.014, 0.4582, 0.7893], ["Y", 0.1847, 0.525, 0.9369], ["Y", 0.8146, 0.4756, 0.9303], ["O", 0.2573, 0.1627, 0.7469], ["Ga", 0.9751, 0.3134, 0.8161], ["Y", 0.4783, 0.7031, 0.8078], ["Y", 0.0872, 0.9407, 0.665], ["Ga", 0.6159, 0.1071, 0.715], ["O", 0.9489, 0.4966, 0.8923], ["O", 0.3265, 0.0162, 0.676], ["O", 0.1828, 0.3516, 0.6277], ["O", 0.3718, 0.2513, 0.807], ["O", 0.1637, 0.4087, 0.8985], ["O", 0.2164, 0.9109, 0.7749], ["Y", 0.2427, 0.795, 0.8738], ["Y", 0.6017, 0.5833, 0.8798], ["O", 0.3408, 0.6645, 0.6268], ["Y", 0.3378, 0.3661, 0.7742], ["O", 0.7359, 0.544, 0.8523], ["O", 0.1733, 0.843, 0.628], ["O", 0.4942, 0.9952, 0.9642], ["Ga", 0.6838, 0.037, 0.6466], ["O", 0.9192, 0.8065, 0.7894], ["O", 0.9081, 0.0963, 0.9137], ["O", 0.4568, 0.0032, 0.7383], ["O", 0.4346, 0.9697, 0.906], ["O", 0.6792, 0.8465, 0.9639], ["O", 0.1752, 0.8516, 0.9644], ["O", 0.7828, 0.509, 0.7845], ["O", 0.4496, 0.1881, 0.8588], ["Ga", 0.5592, 0.8509, 0.8657], ["O", 0.6493, 0.3278, 0.6293], ["O", 0.8253, 0.517, 0.6819], ["O", 0.8072, 0.6623, 0.6294], ["O", 0.4515, 0.2991, 0.6844], ["O", 0.4024, 0.4341, 0.8566], ["Ga", 0.5568, 0.137, 0.8814], ["O", 0.6697, 0.8549, 0.6291], ["Y", 0.6346, 0.471, 0.708], ["Ga", 0.4968, 0.3539, 0.9472], ["Ga", 0.9006, 0.5334, 0.8563], ["Y", 0.929, 0.2795, 0.8809], ["O", 0.0882, 0.0895, 0.8034], ["Ga", 0.8542, 0.9116, 0.8964], ["Y", 0.3374, 0.8328, 0.6564], ["O", 0.992, 0.4928, 0.9629], ["O", 0.0325, 0.3542, 0.7362], ["O", 0.8477, 0.8491, 0.6805], ["O", 0.6551, 0.7728, 0.8431], ["O", 0.0505, 0.6191, 0.7445], ["O", 0.5874, 0.0069, 0.6803], ["Ga", 0.8847, 0.8409, 0.7195], ["Ga", 0.1559, 0.525, 0.7571], ["N", 0.108, 0.1586, 0.6898], ["Ga", 0.6441, 0.0781, 0.8173], ["Ga", 0.6864, 0.6883, 0.9479], ["O", 0.9256, 0.2653, 0.6815], ["N", 0.8252, 0.1321, 0.7981], ["O", 0.4016, 0.4295, 0.7271], ["N", 0.3634, 0.6955, 0.8561]]}, "structure_after_r2scan": {"lattice_angstrom": [[9.228, 5.328, 0.0], [-9.228, 5.328, 0.0], [0.0, 0.0, 46.279]], "sites_fractional": [["Si", 0.9996, 0.4998, 0.5925], ["Si", 0.1678, 0.8325, 0.5931], ["Si", 0.0018, 0.0051, 0.5941], ["Si", 0.1664, 0.3321, 0.5907], ["Si", 0.3295, 0.663, 0.5904], ["Si", 0.3309, 0.1669, 0.5921], ["Si", 0.5018, 0.503, 0.5922], ["Si", 0.6686, 0.8394, 0.5934], ["Si", 0.4976, 0.0049, 0.5922], ["Si", 0.663, 0.3326, 0.592], ["Si", 0.8335, 0.6681, 0.5932], ["Si", 0.8317, 0.1693, 0.5909], ["C", 0.165, 0.6661, 0.5782], ["C", 0.3316, 0.0007, 0.5784], ["C", 0.1653, 0.1662, 0.5783], ["C", 0.3338, 0.499, 0.5778], ["C", 0.4996, 0.8356, 0.58], ["C", 0.4984, 0.3348, 0.5788], ["C", 0.6685, 0.6715, 0.5798], ["C", 0.8341, 0.0018, 0.5792], ["C", 0.6645, 0.1678, 0.5781], ["C", 0.832, 0.501, 0.579], ["C", 0.0001, 0.8356, 0.5805], ["C", 0.0005, 0.3345, 0.5784], ["Si", 0.1659, 0.6665, 0.5377], ["Si", 0.3329, 1.0, 0.5379], ["Si", 0.1661, 0.166, 0.5377], ["Si", 0.3333, 0.4992, 0.5374], ["Si", 0.5003, 0.8342, 0.5382], ["Si", 0.4996, 0.3335, 0.5379], ["Si", 0.6673, 0.6679, 0.5382], ["Si", 0.8336, 0.9998, 0.5381], ["Si", 0.6658, 0.1668, 0.5376], ["Si", 0.8331, 0.5003, 0.5381], ["Si", 1.0, 0.8339, 0.5386], ["Si", 0.0002, 0.3337, 0.5377], ["C", 0.1667, 0.5, 0.5243], ["C", 0.3333, 0.8333, 0.5243], ["C", 0.1667, 1.0, 0.5243], ["C", 0.3333, 0.3333, 0.5243], ["C", 0.5, 0.6667, 0.5243], ["C", 0.5, 0.1667, 0.5243], ["C", 0.6667, 0.5, 0.5243], ["C", 0.8333, 0.8333, 0.5243], ["C", 0.6667, 1.0, 0.5243], ["C", 0.8333, 0.3333, 0.5243], ["C", 0.0, 0.6667, 0.5243], ["C", 0.0, 0.1667, 0.5243], ["Si", 0.1667, 0.5, 0.4833], ["Si", 0.3333, 0.8333, 0.4833], ["Si", 0.1667, 1.0, 0.4833], ["Si", 0.3333, 0.3333, 0.4833], ["Si", 0.5, 0.6667, 0.4833], ["Si", 0.5, 0.1667, 0.4833], ["Si", 0.6667, 0.5, 0.4833], ["Si", 0.8333, 0.8333, 0.4833], ["Si", 0.6667, 1.0, 0.4833], ["Si", 0.8333, 0.3333, 0.4833], ["Si", 0.0, 0.6667, 0.4833], ["Si", 0.0, 0.1667, 0.4833], ["C", 0.1667, 0.6667, 0.4697], ["C", 0.3333, 0.0, 0.4697], ["C", 0.1667, 0.1667, 0.4697], ["C", 0.3333, 0.5, 0.4697], ["C", 0.5, 0.8333, 0.4697], ["C", 0.5, 0.3333, 0.4697], ["C", 0.6667, 0.6667, 0.4697], ["C", 0.8333, 0.0, 0.4697], ["C", 0.6667, 0.1667, 0.4697], ["C", 0.8333, 0.5, 0.4697], ["C", 0.0, 0.8333, 0.4697], ["C", 0.0, 0.3333, 0.4697], ["Si", 0.1667, 0.6667, 0.4289], ["Si", 0.3333, 0.0, 0.4289], ["Si", 0.1667, 0.1667, 0.4289], ["Si", 0.3333, 0.5, 0.4289], ["Si", 0.5, 0.8333, 0.4289], ["Si", 0.5, 0.3333, 0.4289], ["Si", 0.6667, 0.6667, 0.4289], ["Si", 0.8333, 0.0, 0.4289], ["Si", 0.6667, 0.1667, 0.4289], ["Si", 0.8333, 0.5, 0.4289], ["Si", 0.0, 0.8333, 0.4289], ["Si", 0.0, 0.3333, 0.4289], ["C", 1.0, 0.5, 0.4154], ["C", 0.1667, 0.8333, 0.4154], ["C", 0.0, 0.0, 0.4154], ["C", 0.1667, 0.3333, 0.4154], ["C", 0.3333, 0.6667, 0.4154], ["C", 0.3333, 0.1667, 0.4154], ["C", 0.5, 0.5, 0.4154], ["C", 0.6667, 0.8333, 0.4154], ["C", 0.5, 1.0, 0.4154], ["C", 0.6667, 0.3333, 0.4154], ["C", 0.8333, 0.6667, 0.4154], ["C", 0.8333, 0.1667, 0.4154], ["Si", 1.0, 0.5, 0.3745], ["Si", 0.1667, 0.8333, 0.3745], ["Si", 0.0, 0.0, 0.3745], ["Si", 0.1667, 0.3333, 0.3745], ["Si", 0.3333, 0.6667, 0.3745], ["Si", 0.3333, 0.1667, 0.3745], ["Si", 0.5, 0.5, 0.3745], ["Si", 0.6667, 0.8333, 0.3745], ["Si", 0.5, 1.0, 0.3745], ["Si", 0.6667, 0.3333, 0.3745], ["Si", 0.8333, 0.6667, 0.3745], ["Si", 0.8333, 0.1667, 0.3745], ["C", 0.1667, 0.6667, 0.3609], ["C", 0.3333, 0.0, 0.3609], ["C", 0.1667, 0.1667, 0.3609], ["C", 0.3333, 0.5, 0.3609], ["C", 0.5, 0.8333, 0.3609], ["C", 0.5, 0.3333, 0.3609], ["C", 0.6667, 0.6667, 0.3609], ["C", 0.8333, 0.0, 0.3609], ["C", 0.6667, 0.1667, 0.3609], ["C", 0.8333, 0.5, 0.3609], ["C", 0.0, 0.8333, 0.3609], ["C", 0.0, 0.3333, 0.3609], ["H", 0.1667, 0.6667, 0.3378], ["H", 0.3333, 0.0, 0.3378], ["H", 0.1667, 0.1667, 0.3378], ["H", 0.3333, 0.5, 0.3378], ["H", 0.5, 0.8333, 0.3378], ["H", 0.5, 0.3333, 0.3378], ["H", 0.6667, 0.6667, 0.3378], ["H", 0.8333, 0.0, 0.3378], ["H", 0.6667, 0.1667, 0.3378], ["H", 0.8333, 0.5, 0.3378], ["H", 0.0, 0.8333, 0.3378], ["H", 0.0, 0.3333, 0.3378], ["Si", 0.9987, 0.4979, 0.9994], ["Si", 0.1675, 0.8345, 0.9993], ["Si", 0.001, 0.9951, 0.0009], ["Si", 0.1634, 0.3282, 0.0], ["Si", 0.3344, 0.6704, 0.9992], ["Si", 0.3355, 0.1674, 0.9988], ["Si", 0.5008, 0.5026, 0.9984], ["Si", 0.6696, 0.834, 0.0005], ["Si", 0.4971, 0.9975, 0.9997], ["Si", 0.6672, 0.3332, 0.0003], ["Si", 0.8347, 0.664, 0.0011], ["Si", 0.8324, 0.164, 0.0003], ["C", 0.1661, 0.6659, 0.0129], ["C", 0.3338, 0.0007, 0.0133], ["C", 0.1678, 0.1651, 0.0133], ["C", 0.3313, 0.4995, 0.0118], ["C", 0.5017, 0.8333, 0.0133], ["C", 0.5006, 0.335, 0.0132], ["C", 0.6674, 0.6668, 0.0136], ["C", 0.8347, 0.9994, 0.014], ["C", 0.6657, 0.1647, 0.0127], ["C", 0.8342, 0.4978, 0.0139], ["C", 0.0006, 0.8305, 0.0139], ["C", 0.9989, 0.3316, 0.0133], ["Si", 0.1663, 0.6664, 0.0539], ["Si", 0.3334, 0.0004, 0.0541], ["Si", 0.1672, 0.1665, 0.0542], ["Si", 0.3328, 0.4998, 0.0537], ["Si", 0.5001, 0.8332, 0.0542], ["Si", 0.4999, 0.3338, 0.054], ["Si", 0.6665, 0.6664, 0.0543], ["Si", 0.8334, 0.9998, 0.0545], ["Si", 0.6662, 0.166, 0.0541], ["Si", 0.8337, 0.4996, 0.0545], ["Si", 0.0003, 0.8328, 0.0545], ["Si", 0.9997, 0.3331, 0.0543], ["C", 0.1667, 0.5, 0.0679], ["C", 0.3333, 0.8333, 0.0679], ["C", 0.1667, 1.0, 0.0679], ["C", 0.3333, 0.3333, 0.0679], ["C", 0.5, 0.6667, 0.0679], ["C", 0.5, 0.1667, 0.0679], ["C", 0.6667, 0.5, 0.0679], ["C", 0.8333, 0.8333, 0.0679], ["C", 0.6667, 1.0, 0.0679], ["C", 0.8333, 0.3333, 0.0679], ["C", 0.0, 0.6667, 0.0679], ["C", 0.0, 0.1667, 0.0679], ["Si", 0.1667, 0.5, 0.1088], ["Si", 0.3333, 0.8333, 0.1088], ["Si", 0.1667, 1.0, 0.1088], ["Si", 0.3333, 0.3333, 0.1088], ["Si", 0.5, 0.6667, 0.1088], ["Si", 0.5, 0.1667, 0.1088], ["Si", 0.6667, 0.5, 0.1088], ["Si", 0.8333, 0.8333, 0.1088], ["Si", 0.6667, 1.0, 0.1088], ["Si", 0.8333, 0.3333, 0.1088], ["Si", 0.0, 0.6667, 0.1088], ["Si", 0.0, 0.1667, 0.1088], ["C", 0.1667, 0.6667, 0.1224], ["C", 0.3333, 0.0, 0.1224], ["C", 0.1667, 0.1667, 0.1224], ["C", 0.3333, 0.5, 0.1224], ["C", 0.5, 0.8333, 0.1224], ["C", 0.5, 0.3333, 0.1224], ["C", 0.6667, 0.6667, 0.1224], ["C", 0.8333, 0.0, 0.1224], ["C", 0.6667, 0.1667, 0.1224], ["C", 0.8333, 0.5, 0.1224], ["C", 0.0, 0.8333, 0.1224], ["C", 0.0, 0.3333, 0.1224], ["Si", 0.1667, 0.6667, 0.1632], ["Si", 0.3333, 0.0, 0.1632], ["Si", 0.1667, 0.1667, 0.1632], ["Si", 0.3333, 0.5, 0.1632], ["Si", 0.5, 0.8333, 0.1632], ["Si", 0.5, 0.3333, 0.1632], ["Si", 0.6667, 0.6667, 0.1632], ["Si", 0.8333, 0.0, 0.1632], ["Si", 0.6667, 0.1667, 0.1632], ["Si", 0.8333, 0.5, 0.1632], ["Si", 0.0, 0.8333, 0.1632], ["Si", 0.0, 0.3333, 0.1632], ["C", 1.0, 0.5, 0.1767], ["C", 0.1667, 0.8333, 0.1767], ["C", 0.0, 0.0, 0.1767], ["C", 0.1667, 0.3333, 0.1767], ["C", 0.3333, 0.6667, 0.1767], ["C", 0.3333, 0.1667, 0.1767], ["C", 0.5, 0.5, 0.1767], ["C", 0.6667, 0.8333, 0.1767], ["C", 0.5, 1.0, 0.1767], ["C", 0.6667, 0.3333, 0.1767], ["C", 0.8333, 0.6667, 0.1767], ["C", 0.8333, 0.1667, 0.1767], ["Si", 1.0, 0.5, 0.2176], ["Si", 0.1667, 0.8333, 0.2176], ["Si", 0.0, 0.0, 0.2176], ["Si", 0.1667, 0.3333, 0.2176], ["Si", 0.3333, 0.6667, 0.2176], ["Si", 0.3333, 0.1667, 0.2176], ["Si", 0.5, 0.5, 0.2176], ["Si", 0.6667, 0.8333, 0.2176], ["Si", 0.5, 1.0, 0.2176], ["Si", 0.6667, 0.3333, 0.2176], ["Si", 0.8333, 0.6667, 0.2176], ["Si", 0.8333, 0.1667, 0.2176], ["C", 0.1667, 0.6667, 0.2313], ["C", 0.3333, 0.0, 0.2313], ["C", 0.1667, 0.1667, 0.2313], ["C", 0.3333, 0.5, 0.2313], ["C", 0.5, 0.8333, 0.2313], ["C", 0.5, 0.3333, 0.2313], ["C", 0.6667, 0.6667, 0.2313], ["C", 0.8333, 0.0, 0.2313], ["C", 0.6667, 0.1667, 0.2313], ["C", 0.8333, 0.5, 0.2313], ["C", 0.0, 0.8333, 0.2313], ["C", 0.0, 0.3333, 0.2313], ["H", 0.1667, 0.6667, 0.2544], ["H", 0.3333, 0.0, 0.2544], ["H", 0.1667, 0.1667, 0.2544], ["H", 0.3333, 0.5, 0.2544], ["H", 0.5, 0.8333, 0.2544], ["H", 0.5, 0.3333, 0.2544], ["H", 0.6667, 0.6667, 0.2544], ["H", 0.8333, 0.0, 0.2544], ["H", 0.6667, 0.1667, 0.2544], ["H", 0.8333, 0.5, 0.2544], ["H", 0.0, 0.8333, 0.2544], ["H", 0.0, 0.3333, 0.2544], ["O", 0.1844, 0.6958, 0.9156], ["O", 0.4624, 0.8415, 0.7985], ["O", 0.1764, 0.6599, 0.6829], ["Y", 0.2118, 0.7633, 0.7245], ["Ga", 0.313, 0.8446, 0.9419], ["Y", 0.2301, 0.1476, 0.8424], ["O", 0.7317, 0.606, 0.7354], ["O", 0.6796, 0.2368, 0.7255], ["Ga", 0.3704, 0.5155, 0.7054], ["O", 0.9887, 0.4948, 0.6278], ["N", 0.6132, 0.9856, 0.8549], ["O", 0.7867, 0.6905, 0.9126], ["Ga", 0.4265, 0.1186, 0.6521], ["Ga", 0.2931, 0.171, 0.7059], ["N", 0.0912, 0.2632, 0.8455], ["O", 0.3349, 0.6852, 0.9634], ["O", 0.4946, 0.0141, 0.6282], ["Ga", 0.4121, 0.9524, 0.7757], ["Y", 0.8, 0.2636, 0.7655], ["O", 0.3474, 0.1791, 0.9635], ["O", 0.0557, 0.6384, 0.8404], ["O", 0.6433, 0.8167, 0.9018], ["O", 0.7061, 0.1757, 0.9038], ["N", 0.5094, 0.5103, 0.9609], ["Ga", 0.6495, 0.7046, 0.6572], ["O", 0.2078, 0.3971, 0.6784], ["O", 0.963, 0.9231, 0.8656], ["Ga", 0.9933, 0.1375, 0.9493], ["Ga", 0.3373, 0.5024, 0.6469], ["Ga", 0.7886, 0.947, 0.7659], ["O", 0.5056, 0.5199, 0.6278], ["O", 0.0097, 0.0187, 0.63], ["O", 0.679, 0.7661, 0.7816], ["Y", 0.6522, 0.9941, 0.9327], ["O", 0.1436, 0.3139, 0.9637], ["O", 0.834, 0.152, 0.9643], ["Ga", 0.8259, 0.4861, 0.6426], ["Ga", 0.0841, 0.1924, 0.6564], ["Ga", 0.9672, 0.1136, 0.7136], ["O", 0.8302, 0.1747, 0.6257], ["O", 0.667, 0.3365, 0.9647], ["O", 0.0014, 0.9911, 0.9657], ["Ga", 0.2461, 0.4323, 0.864], ["Y", 0.0142, 0.6115, 0.7924], ["Ga", 0.7254, 0.6012, 0.7759], ["O", 0.8363, 0.3005, 0.8396], ["O", 0.5772, 0.1233, 0.7905], ["O", 0.3242, 0.1641, 0.6273], ["O", 0.8288, 0.6545, 0.9657], ["Y", 0.0283, 0.4407, 0.6938], ["N", 0.4725, 0.6423, 0.6754], ["O", 0.9427, 0.9414, 0.7452], ["O", 0.2806, 0.5789, 0.7295], ["Y", 0.8635, 0.8681, 0.823], ["Y", 0.5845, 0.307, 0.82], ["O", 0.5494, 0.4818, 0.7934], ["O", 0.7657, 0.0291, 0.732], ["Ga", 0.1147, 0.9682, 0.7687], ["O", 0.0424, 0.8011, 0.71], ["O", 0.2836, 0.4694, 0.7831], ["O", 0.5965, 0.3948, 0.913], ["O", 0.0074, 0.3912, 0.7894], ["Y", 0.1734, 0.5075, 0.9364], ["Y", 0.8279, 0.4933, 0.9318], ["O", 0.2598, 0.1088, 0.7449], ["Ga", 0.9642, 0.2502, 0.8176], ["Y", 0.4678, 0.6381, 0.8083], ["Y", 0.0614, 0.8753, 0.6635], ["Ga", 0.6101, 0.0432, 0.7162], ["O", 0.9352, 0.4576, 0.8938], ["O", 0.2998, 0.9653, 0.6773], ["O", 0.1783, 0.3336, 0.6266], ["O", 0.3642, 0.2009, 0.805], ["O", 0.1516, 0.3738, 0.9003], ["O", 0.205, 0.8513, 0.7737], ["Y", 0.2392, 0.7547, 0.8725], ["Y", 0.5945, 0.5308, 0.8786], ["O", 0.3203, 0.6449, 0.6255], ["Y", 0.3531, 0.321, 0.7702], ["O", 0.7251, 0.4872, 0.8508], ["O", 0.1755, 0.8279, 0.628], ["O", 0.4897, 0.984, 0.964], ["Ga", 0.7404, 0.0468, 0.6535], ["O", 0.9029, 0.7313, 0.7923], ["O", 0.9027, 0.0614, 0.9142], ["O", 0.4442, 0.9339, 0.7369], ["O", 0.426, 0.9283, 0.9063], ["O", 0.6772, 0.8337, 0.9642], ["O", 0.1729, 0.8423, 0.9645], ["O", 0.7715, 0.4386, 0.7835], ["O", 0.4363, 0.1342, 0.8572], ["Ga", 0.5482, 0.7955, 0.8667], ["O", 0.6597, 0.3334, 0.6276], ["O", 0.8341, 0.4679, 0.6813], ["O", 0.8288, 0.6586, 0.6298], ["O", 0.4651, 0.2429, 0.6829], ["O", 0.3902, 0.3809, 0.8576], ["Ga", 0.5458, 0.0845, 0.8796], ["O", 0.6772, 0.8555, 0.6306], ["Y", 0.645, 0.4029, 0.7082], ["Ga", 0.5008, 0.3382, 0.9477], ["Ga", 0.8925, 0.4835, 0.8565], ["Y", 0.921, 0.241, 0.8828], ["O", 0.079, 0.022, 0.8037], ["Ga", 0.8467, 0.876, 0.8972], ["Y", 0.3614, 0.8089, 0.6582], ["O", 0.9915, 0.489, 0.9635], ["O", 0.0195, 0.2883, 0.7337], ["O", 0.8122, 0.7902, 0.6809], ["O", 0.6447, 0.7183, 0.8441], ["O", 0.0392, 0.5537, 0.7449], ["O", 0.5904, 0.9858, 0.6786], ["Ga", 0.8673, 0.7753, 0.7185], ["Ga", 0.1437, 0.455, 0.757], ["N", 0.1085, 0.0965, 0.6892], ["Ga", 0.6292, 0.0078, 0.8156], ["Ga", 0.6799, 0.6745, 0.9478], ["O", 0.9081, 0.1682, 0.6772], ["N", 0.817, 0.069, 0.7985], ["O", 0.4114, 0.3793, 0.7224], ["N", 0.3531, 0.6402, 0.8584]]}, "definitions": "The barrier for holes is the channel's valence edge less the insulator's, and that for electrons is the insulator's conduction edge less the channel's. By our own rule, the glass's valence edge passes over one filled level for every 20 anions, which in oxides usually puts it 0.2 to 0.7 eV under the highest, and with nitrogen can put it further. Its conduction edge passes over up to as many empty levels that are spread over fewer than ten atoms.", "run_times": ["r²SCAN and HSE06 on the channel's crystal (8 atoms): 8 s on 16 vCPUs (Intel Xeon).", "melt, quench and vibrations of the glass with PET-MAD, 6 runs (114 atoms): 1,025 to 2,283 s each on 4 vCPUs (AMD EPYC, Intel Xeon).", "r²SCAN relaxation of the glass in the DFT code, 6 runs (114 atoms): 193 to 865 s each on 16 vCPUs (AMD EPYC, Intel Xeon).", "levels of the glass in the DFT code, once with HSE06 and twice with dielectric-dependent PBE0, 6 runs (114 atoms): 347 to 786 s each on 16 vCPUs (AMD EPYC).", "melt and quench of the insulator on the channel with PET-MAD, 10 runs (289 atoms): 1,306 to 3,503 s each on 16 vCPUs (AMD EPYC).", "r²SCAN relaxation of the stack in the DFT code, 10 runs (385 atoms): 258 to 488 s each on 16 vCPUs (AMD EPYC, Intel Xeon)."]}